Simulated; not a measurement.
{"film": "Ru", "face": "Ru(0001)", "precursor": "Ru(PF3)5", "co_reactants": ["O2"], "about": "A calculated cycle of thermal atomic layer deposition (ALD), in growth on one face of the film itself, so it says nothing of nucleation on another material. Its values are calculated, and use a measurement only where they say so. The precursor and the process may never have been tried, and volatility wasn't calculated. * marks an adsorbed species, (g) a gas and (s) a solid. Formulas show which atoms are joined, and no multiple bonds.", "caveat": "In rev-vdW-DF2's tests of this slab with Cl, CO and an adatom, a finer k-mesh than the energies' moved an energy of adsorption by up to 0.01 eV (0.5%), a wider cell (where the site was the same) by 0.01 eV (0.6%), and more held layers by 0.07 eV (3.3%), where the percentages are of those energies' mean size.", "series": ["Thermal ALD on Ru(0001) with O2, in which the metal's precursor changes", "Thermal ALD on Ru(0001) from Ru(PF3)5, in which the co-reactant changes", "Thermal ALD from Ru(PF3)5 and O2, in which the film or its face changes"], "conditions": "Ru(PF3)5 at 10 Pa for 2 s, then O2 at 100 Pa for 10 s, each followed by 5 s in vacuum.", "method": {"slab": "The slab was cut from the crystal at rev-vdW-DF2's lattice (a = 2.711, c = 4.276 Å), and is 6.4 Å thick, with its lowest 50% of atoms held.", "dft": "Plane-wave PAW DFT in our DFT code. Each adsorbed fragment and each step was calculated alone on a slab about 11 to 14 Å wide. Learned potentials proposed poses and paths, and rev-vdW-DF2 gave the structures and the adsorbates' harmonic vibrations. r²SCAN+rVV10, optB88-vdW and RPBE are single points on those. optB88-vdW is close kin to rev-vdW-DF2, so their agreement shows little. RPBE has no dispersion, and can leave a molecule unbound on those structures, which acts as a false barrier to its landing, so its kinetics means little for bulky precursors.", "network": "The steps were listed by rule: the loss of each ligand, the scissions of small fragments, chosen transfers of H and of ligands, and the ways to volatile products. A step outside that list may be faster. A metal complex or silane that any of our cycles doses is taken only in the pose in which it lands, even where a step makes it on the face. Some have a form that is lower by 0.2 to about 2 eV, so such a step can be far too slow.", "rates": "Harmonic transition-state theory, on the adsorbates' own modes less a saddle's lowest, with those under 50 cm⁻¹ raised to that, and ideal gases with their full entropy. There's no tunnelling, and equivalent paths count once. Diffusion and a molecule's landing in its adsorbed state are assumed to have no barrier. An atom joins or leaves a solid, with no barrier, as a bare adatom. On a flat face a lone one usually lies well above the solid, so the last ligand may leave more easily at a real step or island. A metal atom can also do so with one of the face's O, as at a kink, and in a further run with one halogen. Either can give etching, which may or may not be real. Where DFT's layers of a compound film's own elements, or of Al or Zn, gather into islands, atoms also pass straight between those and the solids, which can speed etching as well as growth, though a step's values are a lone adatom's. Other atoms first have to leave theirs.", "simulation": "Our own mean-field rate equations, with 15 sites a nm² and nothing fitted to measurements, ran from the clean face for up to 100 cycles. Residues can go on building up for thousands, so even a growth that isn't marked as still changing may later fall, or stop. By-products never return, one with a metal, Si or B but no C or H leaves no faster than its vapour pressure in that functional allows (where it isn't also a reactant, and the calculated solids and 100 Pa of O2 can make it up; RPBE's is often many powers of ten above the others', and can give false etching), and the face keeps its structure. In a cycle, residues stay on top and block the face, and a solid that their chemical potentials favour is only noted. The precursor was also run by itself, on the steps that all its cycles on this face share, and once more with its metal's carbides, nitrides, oxides and phosphides free to grow and one atomic layer of the film within reach. Any carbon of its own can also become graphite, with no barrier, in a third such run, and in no other. In those three its own O, and its N except on a nitride, are crowded as its other fragments are. No other solid has a surface of its own, so the model can miss the growth of an oxide that ends a real window. The cycles ended sooner only where they repeated exactly, or were very slow to integrate. Any others are marked as still changing if their deposit varied by over 5% plus 0.005 atoms a nm² in the last 30, unless they swing. A swing's mean can depend on the time steps. Bare foreign adatoms that are under 1e-20 a site name no solid, unless the face also holds islands of them, or bare carbon chains.", "crowding": "A fragment's binding weakens as in DFT's layers of it, or of one with the same two or more atoms other than H, and steeply beyond the densest, which a small cell can make too sharp for a large ligand. Any other, and NH3, is raised by the layer's spreading pressure times its van der Waals footprint, and if it's volatile by at most its binding. Any attraction in DFT's layers is left out, unless single atoms gather into islands. A gas with a calculated vapour pressure counts as volatile above 1e-4 Pa, a sharp switch that can itself start or stop the growth. Only this cycle's own layers lend their curves, so another cycle on this face may crowd the same fragment differently. A molecule that may lie on top of the layer takes almost no room, so one that evaporates slowly can pile up past a layer. A metal complex's saddle is raised as its reactants are, and any other by the mean of its two sides. There are no hydrogen bonds between unlike species, so NH3 and H2O are hindered too much. In 5678 of our rev-vdW-DF2 calculations of a fragment or a saddle in a layer of another, made after this rule was chosen, the mean rise was 0.52 eV, and 0.80 eV by this rule, whose mean error was 0.50 eV (77% of the rises' mean size). 40% of those layers were of O, CO, Cl or F, and 75% on pure metals. A full layer can jam, since a step's products need their whole size in it, which can give a false lack of growth. Growth can be very sensitive to those sizes: making one residue 7% smaller cut one cycle's a hundredfold, and giving fragments that differ only in H their own sizes, in place of one, moved some onsets by over 200 K, in several functionals alike. The model also assumes that H crowds only H, that bare metal atoms crowd only each other, that a co-reactant's own O, N, halogen, Si, B, Al or Zn species crowd only each other (but for O beside a halide or oxide precursor), and that all the rest crowd each other. In DFT's layers those groups do crowd each other. The assumption stands in for a real layer's defects and for reactions on top of it, so the groups' amounts can add up to more than a real face holds. One further run has a single group."}, "checks_against_measurements": ["This model missed our pass mark against published processes (70% of each outcome right, and temperatures within 50 K, better than guessing their median and 75% in order). So did an earlier version, whose cases guided its changes. It ran at its own doses, on flat faces, and is fitted to no case, but wasn't built blind to any. Growth counted, self-limited or not, at any temperature that the paper tried, unless one foreign solid stayed favoured. The figures are rev-vdW-DF2's. Its new cases are too few for a pass. Of 6 processes that grew the metal, it grew it in 3, but all of those are just old cases with one more dose. In 6 that grew an oxide or a nitride, it grew no metal, but nothing else either. For 7 precursors, its temperatures of decomposition were a mean 219 K from the published ones (42% of the absolute temperature; +162 K with its sign), or 120 K (23%; +40 K) if their carbon can become graphite, against 85 K for guessing their median. Many of the published ones are only upper bounds, and one is disputed. On the old cases, which are no test of the changes, it grew the metal in 19 of the 24 that did (RPBE in 4, and rev-vdW-DF2 in 2 if every adsorbate crowds every other), and wrongly in 3 of the 11 that didn't. It was off by 78 K (16%; +58 K) in 18 lowest reported temperatures of growth, against 47 K for guessing, and by 267 K (50%; +255 K) in 8 of decomposition, or 126 K (24%; +37 K) with graphite, against 86 K. Temperatures outside 50 to 650 °C count as those ends, and without graphite 9 of the 15 precursors didn't decompose below 650 °C. Most of the processes that grew the metal burn the ligands of Ru, Rh or Ir, and none confirms the model's growth from a chloride, or of a silicide or an aluminide.", "Against the tabulated enthalpies of 26 whole reactions of 12 precursors (halides, carbonyls and RuO₄), for each molecule of precursor, the mean absolute error was 1.57 eV (47% of the mean size) in rev-vdW-DF2, 1.59 (47%) in r²SCAN+rVV10, 1.94 (57%) in optB88-vdW and 1.76 (52%) in RPBE. Every one was too far uphill in every method, so the methods' spread doesn't show this error. VASP repeated three of them in all but RPBE, and was a further 0.05 to 0.36 eV uphill (2% to 13% of the error). In rev-vdW-DF2, 93 differences between them of over 0.3 eV (5.1 on average) were 15% off, and 95% had the right sign. So rev-vdW-DF2 missed our pass mark (0.5 eV and 15%). For 3 that burn two precursors' ligands, the mean absolute error was 5.53 eV (8.9% of the mean size) in rev-vdW-DF2, 4.46 (7.1%) in r²SCAN+rVV10, 5.67 (9.1%) in optB88-vdW and 4.88 (7.8%) in RPBE. So rev-vdW-DF2 missed our pass mark (the same).", "Against 15 barriers of small molecules on Ru, Rh, Ir and NiAl, derived from measurements (three are those of functionals that match molecular beams, one of them RPBE), the mean absolute error was 0.41 eV (46% of the mean size) in rev-vdW-DF2, 0.50 (55%) in r²SCAN+rVV10, 0.35 (39%) in optB88-vdW and 0.16 (18%) in RPBE. On average rev-vdW-DF2 put the 7 from the gas 0.56 eV (77%) too low, the 5 splittings on the surface 0.29 eV (31%) too low and the 3 recombinations 0.28 eV (22%) too high. In rev-vdW-DF2, 29 differences between them of over 0.2 eV (0.87 on average) were 58% off, and 86% had the right sign. So rev-vdW-DF2 missed our pass mark (0.2 eV and 25%, with differences under 50% off and 85% right in sign). RPBE met it. Trends between faces are barely tested. No measured case had a halogen, a precursor or a large ligand, or was on Mo or a silicide.", "Against 9 binding energies of H, O and small molecules on Ru, Rh and Ir, derived from measurements, the mean absolute error was 0.33 eV (29% of the mean size) in rev-vdW-DF2, 0.49 (43%) in r²SCAN+rVV10, 0.33 (29%) in optB88-vdW and 0.29 (25%) in RPBE. In rev-vdW-DF2, all of them were too strong. RPBE's error is mostly that of NH₃ and two alkanes, which it binds too weakly or not at all. In rev-vdW-DF2, 7 differences between them of over 0.2 eV (0.61 on average) were 25% off, and 100% had the right sign. So rev-vdW-DF2 missed our pass mark (0.2 eV and 25%, with differences under 50% off and 85% right in sign). Trends between faces are barely tested. No measured case had a halogen, a precursor or a large ligand, or was on Mo or a compound."], "this_network": {"fragments": 22, "steps": {"with a saddle": 18, "with no saddle on their lowest proposed path": 2, "dropped, since a fragment of theirs falls apart by itself": 1}, "layers": 4}, "how_steps_are_given": "Each functional's list is the reaction energy and the barrier (electronic, in eV), and log10 of the rate constant per second at 200, 300 and 400 °C. All are for the bare face, and count from reactants that lie apart, so crowding changes them. A rate is the constant times each reactant's coverage, and a landing's is for one site at its dose's pressure. The bonds and the prefactor are rev-vdW-DF2's, and the prefactor goes with the electronic barrier at 300 °C. The lists of fastest steps rank only scissions, chosen transfers and desorption, and not additions or most other reverse steps, which may be faster.", "cycle": {"simulation": "rev-vdW-DF2's at 400 °C", "outcome": "no growth of Ru, with solid RuO2 favoured", "route": "A closed route for one unit of film, which doesn't run at any useful rate. It's pieced together from the commonest steps in any of that simulation's cycles, with a preference for taking up a co-reactant and for ordinary by-products.", "net": {"reaction": "Ru(PF3)5(g) + 5/2 O2(g) → Ru(s) + 5 POF3(g)", "electronic energy, and free energy at 200, 300 and 400 °C with each gas at 1 bar, in eV": {"rev-vdW-DF2": [-11.55, -12.47, -12.65, -12.82], "r²SCAN+rVV10": [-12.12, -13.03, -13.21, -13.39], "optB88-vdW": [-11.5, -12.42, -12.6, -12.77], "RPBE": [-11.27, -12.18, -12.37, -12.54]}, "agreement": "The functionals agree on the sign at 300 °C, where they differ by up to 0.84 eV, or 7% of its mean size.", "by_other_methods": {"about": "Enthalpy at 298 K, partly from measurement. The gases and the solid's free atoms are in each method, in Gaussians, with rev-vdW-DF2's vibrations. The atoms condense by their elements' measured enthalpies of sublimation (CRC Handbook, 2000), and a compound forms from its elements in rev-vdW-DF2. It has no spin–orbit coupling, whose lowering of a heavy atom would put deposition further downhill. No rate or simulation uses it. Against the tabulated enthalpies of 12 reductions of gaseous halides and oxides by H₂, the mean absolute error was 0.46 eV (20% of the mean size) in ωB97M-V, 0.55 (23%) in ωB97M(2) and 0.35 (15%) in CCSD(T). So ωB97M-V missed our pass mark (0.5 eV and 15%). On the 26 reactions by which the slabs' methods were checked, the mean absolute error was 0.72 eV (21% of the mean size) in ωB97M-V, 0.85 (25%) in ωB97M(2) and 0.32 (9.4%) in CCSD(T). On the 3 that burn ligands, the mean absolute error was 1.68 eV (2.7% of the mean size) in ωB97M-V, 1.68 (2.7%) in ωB97M(2) and 0.32 (2.1%) in CCSD(T) (on the 1 that gave a value). No scored case had Rh or Ir.", "enthalpy_at_25_°C_eV": {"CCSD(T)": -13.06, "ωB97M-V": -12.37, "ωB97M(2)": -11.95}}}, "doses": [{"dose": "Ru(PF3)5", "sum": "Ru(PF3)5(g) + 5 O* → Ru(s) + 5 POF3(g)", "steps": [{"step": "Ru(PF3)5(g) → Ru(PF3)5*", "rev-vdW-DF2": [-0.51, 0.0, 3.5, 2.9, 2.4], "r²SCAN+rVV10": [-0.79, 0.0, 3.5, 3.5, 3.5], "optB88-vdW": [-0.74, 0.0, 3.5, 3.5, 3.5], "RPBE": [0.42, 0.42, -6.3, -5.2, -4.5]}, {"step": "Ru(PF3)5* → Ru(PF3)4* + PF3*", "rev-vdW-DF2": [-2.85, 0.44, 6.7, 7.5, 8.1], "r²SCAN+rVV10": [-3.44, 0.15, 9.8, 10.0, 10.2], "optB88-vdW": [-2.67, 0.4, 7.1, 7.8, 8.3], "RPBE": [-1.14, 1.64, -6.1, -3.1, -1.0], "bonds_at_the_saddle": "Ru–P 2.33 Å", "log10_prefactor": 11.4}, {"step": "Ru(PF3)4* → Ru(PF3)3* + PF3*", "rev-vdW-DF2": [-1.27, 0.03, 11.9, 11.9, 11.9], "r²SCAN+rVV10": [-1.18, 0.01, 12.0, 12.1, 12.1], "optB88-vdW": [-1.29, 0.05, 11.7, 11.7, 11.8], "RPBE": [-1.86, 0.07, 11.4, 11.5, 11.6], "bonds_at_the_saddle": "Ru–P 2.37 Å", "log10_prefactor": 12.2}, {"step": "Ru(PF3)3* → Ru(PF3)2* + PF3*", "rev-vdW-DF2": [-0.15, 0.42, 8.2, 8.9, 9.5], "r²SCAN+rVV10": [-0.29, 0.38, 8.6, 9.3, 9.8], "optB88-vdW": [-0.1, 0.4, 8.3, 9.0, 9.6], "RPBE": [0.03, 0.57, 6.5, 7.5, 8.3], "bonds_at_the_saddle": "Ru–P 3.30 Å", "log10_prefactor": 12.6}, {"step": "Ru(PF3)2* → Ru(PF3)* + PF3*", "rev-vdW-DF2": [-0.6, 8.4, 9.1, 9.6], "r²SCAN+rVV10": [-0.61, 0.47, 7.4, 8.3, 8.9], "optB88-vdW": [-0.58, 0.35, 8.8, 9.4, 9.9], "RPBE": [-0.52, 0.31, 9.1, 9.7, 10.1], "bonds_at_the_saddle": "Ru–P 3.33 Å", "log10_prefactor": 12.5}, {"step": "Ru(PF3)* → Ru* + PF3*", "rev-vdW-DF2": [-0.04, 0.44, 8.1, 8.9, 9.5], "r²SCAN+rVV10": [0.0, 0.52, 7.3, 8.3, 8.9], "optB88-vdW": [-0.04, 0.46, 7.9, 8.8, 9.4], "RPBE": [-0.13, 0.47, 7.9, 8.7, 9.3], "bonds_at_the_saddle": "Ru–F 3.34 Å", "log10_prefactor": 12.8}, {"step": "PF3* + O* → POF3*", "times": "5", "rev-vdW-DF2": [1.16, 1.16, 0.2, 2.4, 3.9], "r²SCAN+rVV10": [1.25, 1.28, -1.0, 1.4, 3.1], "optB88-vdW": [1.15, 1.15, 0.4, 2.5, 4.0], "RPBE": [1.19, 1.2, -0.1, 2.1, 3.7], "bonds_at_the_saddle": "O–P 1.96 Å", "log10_prefactor": 12.6}, {"step": "POF3* → POF3(g)", "times": "5", "rev-vdW-DF2": [0.94, 0.94, 6.8, 8.4, 9.5], "r²SCAN+rVV10": [1.06, 1.06, 5.5, 7.4, 8.6], "optB88-vdW": [0.96, 0.96, 6.6, 8.3, 9.4], "RPBE": [-0.01, 0.0, 13.0, 13.1, 13.1], "log10_prefactor": 16.7}, {"step": "Ru* → Ru(s)", "reaction_energy_eV": {"rev-vdW-DF2": -1.34, "r²SCAN+rVV10": -1.37, "optB88-vdW": -1.26, "RPBE": -1.24}}]}, {"dose": "O2", "sum": "5/2 O2(g) → 5 O*", "steps": [{"step": "O2(g) → O2*", "times": "5/2", "rev-vdW-DF2": [-1.0, 0.0, 5.2, 5.1, 5.1], "r²SCAN+rVV10": [-0.82, 0.0, 5.2, 5.1, 5.1], "optB88-vdW": [-1.02, 0.0, 5.2, 5.1, 5.1], "RPBE": [-0.36, 0.0, 5.2, 5.0, 4.7]}, {"step": "O2* → 2 O*, with no saddle by assumption", "times": "5/2", "note": "Many starts of O2* fell apart as they relaxed on the learned potential PET-MAD, so the simulation lets it split and rejoin with no saddle, beside any path that has one. DFT didn't test that.", "reaction_energy_eV": {"rev-vdW-DF2": -5.12, "r²SCAN+rVV10": -5.59, "optB88-vdW": -5.11, "RPBE": -4.73}}]}]}, "competing_reactions": {"fastest_steps_of_each_reactant_and_ligand": {"Ru(PF3)5*": [{"step": "Ru(PF3)5* → Ru(PF3)5(g)", "rev-vdW-DF2": [0.51, 0.51, 13.0, 13.1, 13.1], "r²SCAN+rVV10": [0.79, 0.79, 10.0, 11.2, 12.1], "optB88-vdW": [0.74, 0.74, 10.5, 11.6, 12.4], "RPBE": [-0.42, 0.0, 13.0, 13.1, 13.1], "log10_prefactor": 17.5}, {"step": "Ru(PF3)5* → Ru(PF3)4* + PF3*", "values": "as above"}], "O2*": [{"step": "O2* → 2 O*", "note": "Its lowest proposed path had no saddle. Any further barrier is the height of a pose on that path over the lowest one.", "rev-vdW-DF2": [-5.12, 0.0, 13.0, 13.1, 13.1], "r²SCAN+rVV10": [-5.59, 0.0, 13.0, 13.1, 13.1], "optB88-vdW": [-5.11, 0.0, 13.0, 13.1, 13.1], "RPBE": [-4.73, 0.0, 13.0, 13.1, 13.1], "log10_prefactor": 13.1}, {"step": "O2* → O2(g)", "rev-vdW-DF2": [1.0, 1.0, 5.8, 7.5, 8.7], "r²SCAN+rVV10": [0.82, 0.82, 7.7, 9.1, 10.1], "optB88-vdW": [1.02, 1.02, 5.5, 7.3, 8.5], "RPBE": [0.36, 0.36, 12.6, 13.1, 13.1], "log10_prefactor": 16.3}], "PF3*": [{"step": "PF3* → PF2* + F*", "rev-vdW-DF2": [-0.05, 0.91, 3.2, 4.9, 6.1], "r²SCAN+rVV10": [-0.09, 0.92, 3.1, 4.8, 5.9], "optB88-vdW": [-0.01, 0.94, 2.9, 4.6, 5.8], "RPBE": [0.13, 1.07, 1.5, 3.5, 4.9], "bonds_at_the_saddle": "F–P 2.11 Å", "log10_prefactor": 12.9}, {"step": "PF3* → PF3(g)", "rev-vdW-DF2": [1.81, 1.81, -1.8, 1.3, 3.5], "r²SCAN+rVV10": [2.24, 2.24, -6.4, -2.5, 0.3], "optB88-vdW": [1.8, 1.8, -1.7, 1.5, 3.6], "RPBE": [1.21, 1.21, 4.6, 6.6, 8.0], "log10_prefactor": 17.2}]}, "the_precursor_alone": {"about": "One dose and purge of the precursor on the clean face at 400 °C, in rev-vdW-DF2's simulation.", "gases_given_off_less_taken_up_per_nm2": {"Ru(PF3)5(g)": -0.051}, "left_on_each_nm2": {"F*": 0.75, "P*": 0.24}, "one_of_its_routes": "Ru(PF3)5(g) → Ru(s) + 15 F* + 5 P*", "steps": [{"step": "Ru(PF3)5(g) → Ru(PF3)5*", "values": "as above"}, {"step": "Ru(PF3)5* → Ru(PF3)4* + PF3*", "values": "as above"}, {"step": "Ru(PF3)4* → Ru(PF3)3* + PF3*", "values": "as above"}, {"step": "Ru(PF3)3* → Ru(PF3)2* + PF3*", "values": "as above"}, {"step": "Ru(PF3)2* → Ru(PF3)* + PF3*", "values": "as above"}, {"step": "Ru(PF3)* → Ru* + PF3*", "values": "as above"}, {"step": "PF3* → PF2* + F*", "times": "5", "values": "as above"}, {"step": "PF2* → PF* + F*", "times": "5", "rev-vdW-DF2": [-0.2, 0.62, 6.5, 7.6, 8.4], "r²SCAN+rVV10": [-0.28, 0.7, 5.6, 6.9, 7.8], "optB88-vdW": [-0.19, 0.62, 6.5, 7.7, 8.5], "RPBE": [-0.06, 0.73, 5.4, 6.7, 7.6], "bonds_at_the_saddle": "P–F 2.14 Å", "log10_prefactor": 13.1}, {"step": "PF* → F* + P*", "times": "5", "rev-vdW-DF2": [0.04, 0.87, 4.0, 5.6, 6.7], "r²SCAN+rVV10": [-0.04, 0.96, 3.0, 4.8, 6.0], "optB88-vdW": [-0.01, 0.82, 4.6, 6.1, 7.1], "RPBE": [0.21, 0.98, 2.9, 4.7, 5.9], "bonds_at_the_saddle": "F–P 2.16 Å", "log10_prefactor": 13.3}, {"step": "Ru* → Ru(s)", "values": "as above"}]}, "by_thermodynamics": {"about": "Each reactant's most favourable overall reaction by itself or with the film, whatever its rate, among the calculated solids and this network's gases, by rev-vdW-DF2's free energy at 300 °C.", "Ru(PF3)5": {"reaction": "Ru(PF3)5(g) → Ru(s) + 5 PF3(g)", "electronic energy, and free energy at 200, 300 and 400 °C with each gas at 1 bar, in eV": {"rev-vdW-DF2": [2.3, -1.19, -1.85, -2.49], "r²SCAN+rVV10": [3.52, 0.03, -0.62, -1.26], "optB88-vdW": [2.31, -1.18, -1.83, -2.47], "RPBE": [1.59, -1.9, -2.55, -3.19]}, "agreement": "The functionals agree on the sign at 300 °C, where they differ by up to 1.93 eV, or 113% of its mean size."}, "O2": {"reaction": "Ru(s) + O2(g) → RuO2(s)", "electronic energy, and free energy at 200, 300 and 400 °C with each gas at 1 bar, in eV": {"rev-vdW-DF2": [-3.52, -2.56, -2.37, -2.18], "r²SCAN+rVV10": [-3.73, -2.77, -2.58, -2.4], "optB88-vdW": [-3.79, -2.83, -2.64, -2.45], "RPBE": [-2.5, -1.54, -1.35, -1.16]}, "agreement": "The functionals agree on the sign at 300 °C, where they differ by up to 1.29 eV, or 58% of its mean size."}}, "decomposition_in_the_gas": {"method": "Single points in Gaussian bases in our DFT code, on PBE0-D3(BJ) structures, for the single steps that a search with the learned potential OrbMol-v2 found likeliest. Saddles have transition-state theory's rates, and bonds that break without one a ceiling, from rejoining at every collision. The rates are for 10 Pa of the vapour in 100 Pa of N2, and are forward ones alone, so less is lost where the products rejoin. Surfaces, chains and routes of several steps aren't counted, and can be far faster. Against 5 measured rates of silanes' and aluminium alkyls' eliminations at high pressure, the rates were off by a mean factor of 18.1 in ωB97M-V, 19.8 in PBE0-D3(BJ) and 86.0 in r²SCAN-D4. As free-energy barriers, in ωB97M-V, 8 differences between them of over 0.2 eV (0.68 on average) were 29% off, and 100% had the right sign. So ωB97M-V missed our pass mark (tenfold, with differences under 50% off and 85% right in sign). No transition metal's rate was checked, nor the slowing at low pressure. These rates aren't in the simulation.", "Ru(PF3)5": {"fastest_at_400_°C": "Ru(PF3)5 → Ru(PF3)4 + PF3", "log10 of a ceiling on the calculated channels' forward rate per second at 200, 300 and 400 °C": {"ωB97M-V": [0.1, 3.6, 5.9], "PBE0-D3(BJ)": [-0.6, 3.0, 5.4], "r²SCAN-D4": [-0.4, 3.1, 5.6], "ωB97M(2)": [-1.1, 2.5, 5.1], "CCSD(T)": [0.0, 3.5, 5.9]}}, "O2": {"fastest_at_400_°C": "O2 → 2 O", "log10 of a ceiling on the calculated channels' forward rate per second at 200, 300 and 400 °C": {"ωB97M-V": [-48.3, -38.7, -32.0], "PBE0-D3(BJ)": [-49.1, -39.4, -32.5], "r²SCAN-D4": [-51.4, -41.2, -34.1], "ωB97M(2)": [-47.9, -38.4, -31.7], "CCSD(T)": [-45.8, -36.6, -30.2]}}}}, "simulated_growth": {"about": "Simulated every 25 °C. Growth is the metal's atoms a nm² in the last cycle, and counts from 0.15. It's unlimited, as in chemical vapour deposition, if it's over 30 or if a dose of the precursor by itself still deposits over a quarter as much after 200 to 1,900 s of it, on the shared steps, which lack any traps or routes that this cycle's add. That deposit may then still be changing, by tenfold or more. What one reactant deposits otherwise is named at about that share, and etching is a net loss of the metal. Such rates assume an endless supply of gas. Self-limited growth needn't be saturated, since the cycle may clear the residues that stop a reactant by itself. A window is where growth is self-limited, the metal's share of the deposit is within 9 at.% of the film's, the precursor doesn't go on depositing with its residues, and no foreign solid is named. One is named only if it's favoured at the end of every dose (in unlimited growth, of the precursor's), among the elements and the incomplete set of compounds, nearly all binary, that were calculated. The face also has to hold over one atom a nm² of each of its foreign elements, even if only in whole ligands, so a solid may be favoured within a window too. Of several, the one that gains most for each of its atoms is named, though another may be more stable. All four functionals put every checked deposition from a halide, a carbonyl or RuO4 too far uphill, by about half of its enthalpy's mean size, so a lack of growth, or etching, may be false even where they agree.", "doubt": "RuO2 leaves as fast as its vapour pressure in the model allows at 500 °C in RPBE. That rate is an upper bound, and the pressure can be several powers of ten off, so any etching, onset or end of growth there is unsure. Up to 400 °C the film is etched as RuO4 in only some functionals (350 to 400 °C in RPBE), so that may be their error.", "rev-vdW-DF2": {"outcomes": {"50 to 525 °C": "no growth of Ru, with solid RuO2 favoured", "550 °C": "no growth of Ru", "575 to 650 °C": "etching"}, "°C": [100, 150, 200, 250, 300, 350, 400], "Ru in a cycle": [0, 0, 0, 0.0083, 0.016, 0.031, 0.043], "Ru from the precursor alone": [0, 0, 0, 0, 0, 0, 0.0098], "at_400_°C_where_the_cycles_give_no_growth": {"left_on_each_nm2": {"O*": 16, "F*": 0.24, "PO*": 0.078}, "most_limiting_step": "Ru(PF3)5* → Ru(PF3)4* + PF3*, in the dose and purge of Ru(PF3)5. Its barrier on the bare face is 0.44 eV. Made ten times faster both ways, it raises the growth a few cycles later from 0.043 to 0.2, the most of 9 tried that pile up no residue. Over the last 20 of 200 more cycles the mean growth is 0.2 with that haste, and 0.043 without."}}, "r²SCAN+rVV10": {"outcomes": {"50 to 250 °C": "no growth of Ru, with solid RuO2 favoured", "275 to 300 °C": "self-limited growth, with solid RuO2 favoured", "325 to 575 °C": "self-limited growth", "600 to 650 °C": "unlimited growth"}, "°C": [100, 150, 200, 250, 300, 350, 400], "Ru in a cycle": [0, 0, 0.015, 0.068, 0.33, 1.1, 2.3], "Ru from the precursor alone": [0, 0, 0, 0, 0.005, 0.017, 0.05], "at_250_°C_where_the_cycles_give_no_growth": {"left_on_each_nm2": {"O*": 16, "F*": 3.2, "PF2O*": 2.2, "PFO*": 0.33}, "most_limiting_step": "POF3* → POF3(g), in the dose and purge of Ru(PF3)5. Its barrier on the bare face is 1.06 eV. Made ten times faster both ways, it raises the growth a few cycles later from 0.068 to 0.19, the most of 8 tried that pile up no residue. Over the last 20 of 200 more cycles the mean growth is 0.19 with that haste, and 0.068 without."}}, "optB88-vdW": {"outcomes": {"50 to 225 °C": "no growth of Ru, with solid RuO2 favoured", "250 to 325 °C": "self-limited growth, with solid RuO2 favoured", "350 to 425 °C": "self-limited growth", "450 to 650 °C": "unlimited growth"}, "°C": [100, 150, 200, 250, 300, 350, 400], "Ru in a cycle": [0, 0, 0.028, 0.17, 0.47, 0.86, 1.2], "Ru from the precursor alone": [0, 0, 0, 0.0085, 0.038, 0.11, 0.23], "at_225_°C_where_the_cycles_give_no_growth": {"left_on_each_nm2": {"O*": 16, "F*": 2.6, "PF2O*": 1.3, "PFO*": 0.31}, "most_limiting_step": "POF3* → POF3(g), in the dose and purge of O2. Its barrier on the bare face is 0.96 eV. Made ten times faster both ways, it raises the growth a few cycles later from 0.081 to 0.23, the most of 8 tried that pile up no residue. Over the last 20 of 200 more cycles the mean growth is 0.23 with that haste, and 0.081 without."}}, "RPBE": {"outcomes": {"50 to 325 °C": "no growth of Ru, with solid RuO2 favoured", "350 to 650 °C": "etching"}, "°C": [100, 150, 200, 250, 300, 350, 400], "Ru in a cycle": [0, 0, 0, 0, 0, -1.0, -1.1], "Ru from the precursor alone": [0, 0, 0, 0, 0, 0, 0], "at_325_°C_where_the_cycles_give_no_growth": {"left_on_each_nm2": {"O*": 14}}}, "rev-vdW-DF2, if every adsorbate crowds every other": {"50 to 525 °C": "no growth of Ru, with solid RuO2 favoured", "550 to 650 °C": "etching"}}, "one_simulated_cycle": {"about": "Cycle 4 of rev-vdW-DF2's simulation at 400 °C, on each nm². Only the largest amounts are given.", "doses": [{"dose": "Ru(PF3)5", "gases_given_off_less_taken_up": {"POF3(g)": 0.17, "Ru(PF3)5(g)": -0.043, "O2(g)": 0.015}, "left_after_its_purge": {"O*": 15, "F*": 0.37, "PO*": 0.12}}, {"dose": "O2", "gases_given_off_less_taken_up": {"O2(g)": -0.12, "POF3(g)": 0.044}, "left_after_its_purge": {"O*": 16, "F*": 0.24, "PO*": 0.078}}]}, "simulated_window_up_to_400_°C": {"rev-vdW-DF2": "none", "r²SCAN+rVV10": "325 to 400 °C", "optB88-vdW": "350 to 400 °C", "RPBE": "none", "agreement": "The functionals disagree on whether there is one.", "rev-vdW-DF2, if every adsorbate crowds every other": "none", "self-limited growth, without the window's other conditions": {"rev-vdW-DF2": "none", "r²SCAN+rVV10": "275 to 400 °C", "optB88-vdW": "250 to 400 °C", "RPBE": "none"}}}